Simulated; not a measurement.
{"formula": "BaBiBS4", "space_group": "P2_1/m", "property": "band gap", "method": {"name": "HSE06, without phonons or spin–orbit coupling, but for the values that name the coupling", "program": "dft", "known_error": "In our tests on 56 compounds of Tl, Pb or Bi, HSE06 without spin–orbit coupling missed the measured gap by 0.5 eV on average, and was usually too wide."}, "notes": ["HSE06's band edges were sought on its k-mesh, at points where the ground state's bands lie at or near their edges, and where its own levels pointed to a narrower gap. So a place that symmetry doesn't fix is usually taken from those bands, and is only rough.", "The change that spin–orbit coupling makes to the gap is from HSE06 made self-consistent with it.", "In our tests on 16 gaps under 4 eV, HSE06 with the coupling was 0.2 eV narrower than measured on average, and it can be 1 eV narrower in an ionic crystal.", "Coordinates of k are in the reciprocal axes of the conventional cell."], "caution": "The crystal's structure or ground state is in some doubt; see the notes after the results.", "values": {"band_gap_eV": 2.52, "gap_type": "indirect", "valence_top_at": "near k = (0.26, 0.2, 0.18)", "conduction_bottom_at": "near k = (0.02, 0.38, −0.47)", "least_direct_gap_eV": 2.64, "least_direct_gap_at": "near k = (0.28, 0.4, 0.25)", "band_gap_with_spin_orbit_eV": 2.12, "least_direct_gap_with_spin_orbit_eV": 2.2}, "measured": ["Measured on BaBiBS4 (C2/m): band gap 2.34 eV (experimental value quoted from Geng et al.)."], "structure": {"cell": {"a": 6.361, "b": 6.455, "c": 8.37, "beta": 108.53}, "sites": [["Ba", "2e", 0.2106, 0.25, 0.4291], ["Bi", "2e", 0.2635, 0.25, 0.9631], ["B", "2e", 0.7123, 0.25, 0.8102], ["S", "2e", 0.8904, 0.25, 0.0485], ["S", "2e", 0.8993, 0.25, 0.6635], ["S", "4f", 0.4798, 0.5119, 0.2347]], "relaxed_in": "r²SCAN", "starting_structure": "a calculated one from the Alexandria database"}, "ground_state": {"method": "r²SCAN", "program": "dft", "energy_above_hull_meV_per_atom": 45, "band_gap_eV": 2.06, "band_gap_with_spin_orbit_eV": 1.7, "magnetic_order": "none"}, "notes_on_the_results": {"notes": ["The remaining notes are on the crystal's structure and ground state.", "The crystal lies 45 meV per atom above another structure of this formula, a measured one (COD 4316058) in space group C2/m."]}, "run_times": {"this_property": ["HSE06 single point with band energies, 2 runs (14 atoms): 12 s (18 k-points, bands at 5 k-points) and 19 s (30 k-points, bands at 11 k-points) on 16 vCPUs (AMD EPYC).", "HSE06+SOC single point with band energies (14 atoms, 18 k-points, bands at 5 k-points): 83 s on 16 vCPUs (AMD EPYC).", "Together these used 30 vCPU-minutes."]}}